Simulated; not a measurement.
{"formula": "Sr4SbAsO", "space_group": "I4mm", "property": "orbital make-up of the electronic states", "method": {"name": "r²SCAN+rVV10, with Löwdin's projections of the states", "program": "our DFT code", "known_error": "In our tests on 61 crystals, our DFT code and VASP agreed within 0.05 eV on a centre and 1 point on a share nine times in ten, but another choice of orbitals often changes a share by 10 to 60% of itself, and typically moves a centre by 0.1 eV, or by 0.3 for an early metal's d and 0.7 for a metal's p."}, "notes": ["Our DFT code projects the states on free atoms' orbitals, made orthogonal by Löwdin's method, and our own script averages over energy, so counts and shares are approximate.", "A shell's centre is the mean energy of the middle 80% of its filled states, over all its element's atoms, and its marks are the means around their 10% and 90% points. Its count includes its share of the bonds, so a formally empty shell has one too.", "What a shell has below the lowest energy that is counted, as in the 2s bands of N, O and F, is left out, so its count can be short.", "Energies are from the valence-band top, and states are counted down to −12 eV, or −17 for Sb 5s and As 4s. A shell may have gaps between its marks, so its centre is a mean and needn't be a level. Weight in a distant band can pull a mark far out, and the centre too.", "The shares of the highest filled and the lowest empty state are means over any states that are degenerate with them. Those within 0.3 eV can differ, since a flatter band nearby can outweigh that state.", "The rest of the states lies in shells that aren't named, such as most elements' outer s, or in no orbital, as between the atoms. Most metals' empty p shells aren't projected on, so their neighbours' counts and shares take in part of that weight.", "The empty d shell of Sr is projected on for the shares, and not for the counts.", "The d shell of Sr is wide enough to take in part of the neighbours' states, so its weight in the filled states can be too high.", "These states are calculated without spin–orbit coupling, which would split Sb 5p.", "The remaining notes are on the crystal's structure and ground state.", "The gap in r²SCAN+rVV10 is typically 20 to 30% too narrow, by our tests.", "With spin–orbit coupling a gap in r²SCAN+rVV10 is usually too narrow, so it needn't be nearer the real one than the gap without."], "structure": {"cell": {"a": 4.871, "c": 17.063}, "sites": [["Sr", "2a", 0, 0, 0], ["Sr", "2a", 0, 0, 0.3498], ["Sr", "4b", 0, 0.5, 0.1608], ["Sb", "2a", 0, 0, 0.8039], ["As", "2a", 0, 0, 0.5317], ["O", "2a", 0, 0, 0.1465]], "relaxed_in": "r²SCAN+rVV10", "starting_structure": "a calculated one, made by putting other elements into a structure from the Materials Project or the Crystallography Open Database and relaxing it with the learned potential PET-OMat"}, "values": {"filled_shells": {"Sb 5s": {"electrons_per_atom": 1.8, "centre_eV": -7.96, "lower_mark_eV": -8.1, "upper_mark_eV": -7.8}, "Sb 5p": {"electrons_per_atom": 5.0, "centre_eV": -1.08, "lower_mark_eV": -1.9, "upper_mark_eV": -0.4}, "As 4s": {"electrons_per_atom": 1.8, "centre_eV": -9.09, "lower_mark_eV": -9.2, "upper_mark_eV": -9.0}, "As 4p": {"electrons_per_atom": 5.0, "centre_eV": -1.0, "lower_mark_eV": -1.8, "upper_mark_eV": -0.5}, "O 2p": {"electrons_per_atom": 5.4, "centre_eV": -3.07, "lower_mark_eV": -3.6, "upper_mark_eV": -2.3}}, "shares_within_0.3_eV_of_the_valence_band_top_percent": {"Sb 5p": 44, "As 4p": 38, "Sr 4d": 13, "O 2p": 2, "the rest": 3}, "shares_within_0.3_eV_of_the_conduction_band_bottom_percent": {"Sr 4d": 90, "Sb 5p": 2, "As 4p": 2, "the rest": 6}, "shares_of_the_highest_filled_state_percent": {"Sb 5p": 45, "As 4p": 40, "Sr 4d": 11, "O 2p": 2, "the rest": 2}, "shares_of_the_lowest_empty_state_percent": {"Sr 4d": 95, "the rest": 5}}, "ground_state": {"method": "r²SCAN+rVV10", "program": "our DFT code", "energy_above_hull_meV_per_atom": 0, "magnetic_order": "none"}, "run_times": {"this_property": ["Our DFT code, r²SCAN+rVV10 single point with density of states, 2 runs (7 atoms, 6×6×6 k-mesh, 12×12×12 k-mesh for the density of states): 20 to 23 s each on 16 vCPUs (AMD EPYC).", "Of these, the runs added for the analysis of the shells (methods run: r²SCAN+rVV10) used 6.1 vCPU-minutes.", "Of these, the runs added for the analysis of the band edges (methods run: r²SCAN+rVV10) used 5.3 vCPU-minutes.", "A calculation may also rest on runs that weren't added for it."]}}